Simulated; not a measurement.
{"formula": "CaCo3Rh4O12", "space_group": "Im-3", "property": "relaxed structure and formation energy", "method": {"name": "r²SCAN+U (U = 2.3 eV on Co)", "program": "dft", "known_error": "On oxides and halides with a U in our tests, it missed measured formation enthalpies by 0.03 eV per atom and volumes by 1% on average. Its competing phases and elements may have used any of our builds. Put on one zero, their energies agreed within 0.13 meV per atom in nine of ten, but about one magnetic run in fifty ended in another state."}, "notes": ["A learned potential took the relaxation's first steps, and DFT finished it. No distortion of lower symmetry was looked for, except any that an order of spins or orbitals brings, so the crystal may be unstable against one.", "The hull is built from a list of measured and predicted phases of these elements, in the same method. Most of those were relaxed by a learned potential and then loosely by DFT, which in a few left the potential's cell as it was.", "The energies of the metals with a U, and of O₂, F₂ and Cl₂, each have a shift that is fitted to measured formation enthalpies.", "The states at the Fermi level are averaged over about 0.1 eV.", "The formation energy is relative to fcc Ca, Co's fitted energy, fcc Rh and O₂'s fitted energy.", "Our list of phases has no other structure of this formula, so none was compared.", "r²SCAN+U can choose the wrong magnetic order, or give one to a crystal that really has none."], "caution": "Some of these results are doubtful; see the notes after them.", "structure": {"cell": {"a": 7.407}, "sites": [["Ca", "2a", 0, 0, 0], ["Co", "6b", 0, 0.5, 0.5], ["Rh", "8c", 0.25, 0.25, 0.25], ["O", "24g", 0, 0.1709, 0.3166]], "relaxed_in": "r²SCAN+U (U = 2.3 eV on Co)", "before_relaxation": {"source": "a calculated one from the Open Quantum Materials Database", "space_group": "Im-3", "cell": {"a": 7.423}, "sites": [["Ca", "2a", 0, 0, 0], ["Co", "6b", 0, 0.5, 0.5], ["Rh", "8c", 0.25, 0.25, 0.25], ["O", "24g", 0, 0.1695, 0.3156]]}}, "values": {"formation_energy_eV_per_atom": -1.326, "energy_above_hull_meV_per_atom": 64, "band_gap_eV": 0.0, "states_at_fermi_level_per_eV_per_atom": 0.49, "unenhanced_sommerfeld_coefficient_mJ_per_K2_per_mol_of_atoms": 1.15, "density_g_per_cm3": 6.71, "volume_Å3_per_atom": 10.16, "magnetic_order": "antiferromagnetic", "kind_of_order_is_decided_in_this_method": false, "net_moment_μB_per_formula_unit": 0.0, "dimensions_of_bonding": 3, "is_polar": false, "nearest_neighbours_Å": {"Co–O": 1.86, "Rh–O": 2.0, "Ca–O": 2.66}, "neighbours": {"Ca": "12 O at 2.66 Å [CaO₁₂ icosahedron]", "Co": "4 O at 1.86 Å [CoO₄ square, angles 86 to 94°]", "Rh": "6 O at 2.00 Å [RhO₆ octahedron]", "O": "1 Co at 1.86 Å, 2 Rh at 2.00 Å and 1 Ca at 2.66 Å"}, "shortest_distances_of_other_pairs_Å": {"Ca–Rh": 3.21, "Co–Rh": 3.21, "Ca–Co": 3.7, "Co–Co": 3.7, "Rh–Rh": 3.7}, "lowest_mixture_of_other_formulas": [{"formula": "CaRh3O6", "space_group": "P2_1/c", "share_of_atoms": 0.5, "formation_energy_eV_per_atom": -1.546, "structure_is_by_analogy": true}, {"formula": "Co3O4", "space_group": "Fd-3m", "share_of_atoms": 0.35, "formation_energy_eV_per_atom": -1.309, "structure_is_from": "the Materials Project"}, {"formula": "RhO2", "space_group": "P4_2/mnm", "share_of_atoms": 0.15, "formation_energy_eV_per_atom": -1.055, "structure_is_from": "the Materials Project"}], "energy_above_that_mixture_meV_per_atom": 64}, "notes_on_the_results": {"notes": ["Through its 12 O, Ca shares faces with 8 Rh, and edges with 6 Co. Through its 4 O, Co shares edges with 2 Ca, and corners with 8 Rh. Through its 6 O, Rh shares faces with 2 Ca, and corners with 6 Co and 6 Rh (Rh–O–Rh 135°).", "The magnetic order is undecided, since the lowest states are too close to rank with confidence.", "Occupations of the d shells' natural orbitals, out of 1 for each spin, with U = 2.3 eV on Co: Co, majority 1.00, 0.99 × 2, 0.98, 0.61 and minority 0.99, 0.98, 0.39, 0.20, 0.07.", "The electrons with a U may settle in several states, and this is the lowest that a search found in this cell.", "Its Fermi level lies about 0.1 eV below a gap of about 0.3 eV, with 2 holes between them for every 40 atoms.", "The crystal comes out as a metal with its U, which suits insulators: a U favours moments, and an order of charges or orbitals that would open a gap can be missed."]}, "run_times": {"relaxation_and_ground_state": ["The learned potential PET-OMat, first guess at the structure, which DFT may not use (20 atoms): 7 s on 4 vCPUs (AMD EPYC).", "r²SCAN+U single point, 6 runs (20 atoms): from 12 s (5×5×5 k-mesh, light settings) to 20 s (6×6×6 k-mesh, spin-polarised, light settings) on 4 vCPUs (Intel Xeon), summing to 94 s.", "r²SCAN+U single point, 17 runs (spin-polarised): from 8 s (20 atoms, 5×5×5 k-mesh, light settings) to 78 s (40 atoms, 108 k-points, light settings) on 16 vCPUs, summing to 7.3 min.", "r²SCAN+U search for the lowest filling of the orbitals, 2 runs (spin-polarised, light settings): 85 s (40 atoms, 8 k-points) and 2.3 min (20 atoms, 3×3×3 k-mesh) on 4 vCPUs (Intel Xeon).", "r²SCAN+U relaxation, 5 runs (spin-polarised): from 14 s (20 atoms, 6×6×6 k-mesh, 5 steps) to 2.2 min (40 atoms, 96 k-points, 6 steps) on 16 vCPUs (Intel Xeon), summing to 6.8 min.", "r²SCAN+U single point with band energies (40 atoms, 256 k-points, bands at 136 k-points, spin-polarised): 7.5 min on 16 vCPUs (Intel Xeon).", "Together these used 6.1 vCPU-hours."]}}